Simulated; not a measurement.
{"formula": "MnSnTeO6", "space_group": "P321", "property": "Mössbauer parameters", "of": {"nucleus": "119Sn"}, "method": {"name": "r²SCAN", "program": "dft", "known_error": "In our tests its isomer shifts missed 27 measured ones by 0.12 mm/s on average, and its splittings were typically a quarter off, and too large for tin(II)."}, "notes": ["Those differ slightly, which adds to the error of any difference between the runs, and can by itself fail a check.", "The parameters are for atoms at rest. Velocities are for the γ ray of 23.87 keV. They are calculated without the U, on the structure and in the magnetic order that r²SCAN+U gave. The splitting has the sign of eQVzz, for the excited level's tabulated quadrupole moment Q of −132 mb (Stone, IAEA, INDC(NDS)-0833, 2021).", "The hyperfine field rests on the calculated magnetic order, leaves out its orbital and dipolar parts, and isn't given as a value. At Sb in Pd₂MnSb it was 15% too large (Phys. Rev. C 13, OSTI 7362589).", "The isomer shift is against CaSnO₃ or SnO₂, from the density at the nucleus by a straight line that is fitted to the measured shifts of 27 sites. How well it ranks similar crystals hasn't been tested.", "Spin–orbit coupling is left out, which can move the gradients at and beside Sn and Te. In our tests it moved some heavy elements' by next to nothing, and Bi's in Bi₂Se₃ by over half.", "The gradients are those of the magnetic state, whose order, uneven filling of the orbitals or slight distortion can give a site a gradient or an asymmetry that the structure's symmetry forbids.", "The remaining notes are on the crystal's structure and ground state.", "In our tests on oxides of divalent Mn or Ni, the gap in r²SCAN with a U was mostly too narrow, by up to 1.8 eV.", "r²SCAN+U can choose the wrong magnetic order, or give one to a crystal that really has none."], "caution": "The crystal's structure or ground state is in some doubt; see the notes after the results.", "structure": {"cell": {"a": 8.827, "c": 4.809}, "sites": [["Mn", "3e", 0.3722, 0, 0], ["Sn", "3f", 0.7006, 0, 0.5], ["Te", "1a", 0, 0, 0], ["Te", "2d", "1/3", "2/3", 0.4913], ["O", "6g", 0.0951, 0.2073, 0.2249], ["O", "6g", 0.1254, 0.5908, 0.2712], ["O", "6g", 0.2243, 0.4548, 0.7144]], "relaxed_in": "r²SCAN+U (U = 1.7 eV on Mn)", "starting_structure": "a calculated one from the Open Quantum Materials Database"}, "values": {"sites": {"Sn": {"isomer_shift_mm_per_s": 0.12, "quadrupole_splitting_mm_per_s": 0.26, "Vzz_1e21_V_per_m2": -3.17, "asymmetry": 0.15, "Vzz_axis": "at 59° to its shortest bond (to O)", "contact_hyperfine_field_T": null}}}, "ground_state": {"method": "r²SCAN+U", "program": "dft", "energy_above_hull_meV_per_atom": 0, "magnetic_order": "ferrimagnetic", "kind_of_order_is_decided_in_this_method": false}, "notes_on_the_results": {"notes": ["At Sn the calculation gives a contact hyperfine field of +7.2 to +7.9 T, counted as positive along the crystal's net spin moment.", "By Löwdin's projections, Sn's valence shell holds 0.83 s and 1.44 p electrons, of which the p orbital along the axis of Vzz holds 0.48 electrons, and the two across it 0.48 each on average. These counts move charge from anions to cations, so they compare only between sites with like neighbours, and to about 0.03 electron. In our tests an imbalance of under 0.2 electron followed the gradient poorly. In a few test crystals an s electron was worth about +3.6 mm/s of shift, and a p electron −0.4.", "The remaining notes are on the crystal's structure and ground state.", "The magnetic order is undecided, since the lowest states are too close to rank with confidence.", "The gap depends on the order: in r²SCAN+U and on the same k-points, another state, with opposed spins and no net moment, has a gap that is 0.23 eV wider."]}, "run_times": {"this_property": ["r²SCAN single point, 2 runs (27 atoms, spin-polarised): 19 s (36 k-points) and 55 s (144 k-points) on 16 vCPUs (AMD EPYC).", "r²SCAN single point with electric field gradients (27 atoms, 144 k-points, spin-polarised): 70 s on 16 vCPUs (AMD EPYC).", "r²SCAN single point (27 atoms, 144 k-points, spin-polarised): 1.9 min on 16 vCPUs (AMD EPYC).", "Together these used 69 vCPU-minutes."]}}